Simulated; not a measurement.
{"formula": "ScZr5N6", "space_group": "C2/m", "property": "surface energy and work function", "of": {"face": "(0 0 1)", "termination": "half a plane of ScZr2, with 3 N at 1.31 Å beneath it as cut"}, "method": {"name": "r²SCAN on a slab", "program": "dft", "known_error": "In our r²SCAN tests, work functions were 0.2 eV too low on average and up to 0.7 (37 faces of 16 crystals), and five elements' mean surface energies within 21% of measurement; compounds' are untested."}, "notes": ["The surface stress is rough: in our test on one face of a metal, it went from 0.8 to 1.9 N/m with the mesh and the thickness.", "The cut leaves half of one plane on each side, and a face that ends in a whole plane can have very different values.", "The cut breaks 33.2 Zr–Zr (3.23 to 3.24 Å), 22.1 Sc–Zr (3.22 to 3.23 Å), 22.1 Zr–N (2.28 to 2.29 Å) and 11.1 Sc–N (2.25 to 2.27 Å) bonds per nm², for the two new faces together.", "The slab is bare and stoichiometric. A learned potential (PET-OMat) chose its cut and starting positions, from which r²SCAN relaxed it. A reconstruction may have been missed, and no other thickness was tried."], "values": {"surface_energy_J_per_m2": 2.84, "work_function_eV": 3.46, "tensile_surface_stress_averaged_over_directions_N_per_m": 0.2, "outer_atoms_move_out_from_slab_middle_A": {"Sc": -0.2, "Zr": -0.27}}, "structure": {"cell": {"a": 5.598, "b": 9.694, "c": 5.598, "beta": 109.49}, "sites": [["Sc", "2a", 0, 0, 0], ["Zr", "2d", 0, 0.5, 0.5], ["Zr", "4g", 0, 0.3335, 0], ["Zr", "4h", 0, 0.1645, 0.5], ["N", "4i", 0.2472, 0, 0.754], ["N", "8j", 0.2478, 0.1652, 0.2492]], "relaxed_in": "r²SCAN", "starting_structure": "a calculated one from the Alexandria database", "slab": {"atoms": 48, "thickness_A": 10.6, "surface_cell": {"a": 5.6, "b": 9.7, "gamma": 90.0}}}, "ground_state": {"method": "r²SCAN", "program": "dft", "energy_above_hull_meV_per_atom": 7, "magnetic_order": "none"}, "run_times": {"this_property": ["The learned potential PET-OMat, first guess at the structure, which DFT may not use (12 atoms): 10 s on 4 vCPUs (Intel Xeon).", "The learned potential PET-OMat, screening and relaxations of candidate slabs, 3 runs (at most 112 atoms): from 20 s (1 face) to 3.5 min (17 faces) on 16 vCPUs, summing to 4.8 min.", "r²SCAN relaxation in a fixed cell, 2 runs (cell with vacuum, 6 steps): 62 s (60 atoms, 20 k-points) and 63 s (48 atoms, 28 k-points) on 16 vCPUs.", "r²SCAN relaxation in a fixed cell (60 atoms, 24 k-points, cell with vacuum, 5 steps): 5 s on one H100 GPU.", "r²SCAN single point, 3 runs: from 74 s (60 atoms, 48 k-points, cell with vacuum) to 2.1 min (24 atoms, 780 k-points) on 16 vCPUs, summing to 4.7 min.", "r²SCAN single point, 3 runs: from 2.7 min (12 atoms, 1,392 k-points) to 8.4 min (12 atoms, 1,566 k-points) on 4 vCPUs, summing to 18 min.", "Together these used 4.3 vCPU-hours and 5 s of an H100.", "These runs were for 3 cuts of its faces together."]}}